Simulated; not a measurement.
{"formula": "Sr2As3", "space_group": "Pnna", "property": "electric field gradients and quadrupole couplings", "method": {"name": "r²SCAN+rVV10", "program": "dft", "known_error": "In our tests on 74 crystals, 83 quadrupole couplings of various elements lay typically 10% from the measured ones, and within 25% four times in five, though small ones can be far off."}, "notes": ["The gradients are for atoms at rest. Vzz is the tensor's principal value of largest size. A coupling is the size of eQVzz/h, for the isotope's tabulated quadrupole moment Q (Stone, IAEA, INDC(NDS)-0833, 2021). A site's number counts its element's sites in the structure's order."], "caution": "Some of these results are doubtful; see the notes after them.", "values": {"sites": {"Sr1": {"Vzz_1e21_V_per_m2": -0.49, "asymmetry": 0.02, "isotope": "87Sr", "quadrupole_coupling_size_MHz": 3.62, "highest_NQR_line_MHz": 0.604}, "Sr2": {"Vzz_1e21_V_per_m2": 1.57, "asymmetry": 0.15, "isotope": "87Sr", "quadrupole_coupling_size_MHz": 11.6, "highest_NQR_line_MHz": 1.93}, "As1": {"Vzz_1e21_V_per_m2": 29.6, "asymmetry": 0.48, "Vzz_axis": "at 24° to its shortest bond (to As)", "isotope": "75As", "quadrupole_coupling_size_MHz": 222, "highest_NQR_line_MHz": 115}, "As2": {"Vzz_1e21_V_per_m2": -29.4, "asymmetry": 0.03, "Vzz_axis": "at 88° to its shortest bond (to As)", "isotope": "75As", "quadrupole_coupling_size_MHz": 221, "highest_NQR_line_MHz": 111}}}, "structure": {"cell": {"a": 14.237, "b": 6.162, "c": 6.093}, "sites": [["Sr", "4c", 0.25, 0, 0.0299], ["Sr", "4d", -0.0007, 0.25, 0.25], ["As", "4d", 0.415, 0.25, 0.25], ["As", "8e", 0.1647, 0.0371, 0.5453]], "relaxed_in": "r²SCAN+rVV10", "starting_structure": "a guess, made by putting other elements into another crystal's structure, and relaxing or resizing it with learned potentials"}, "ground_state": {"method": "r²SCAN+rVV10", "program": "dft", "energy_above_hull_meV_per_atom": 56, "magnetic_order": "none"}, "notes_on_the_results": {"notes": ["By Löwdin's projections, As1's p orbital along the axis of Vzz holds 0.93 electrons, and the two across it 1.38 each on average; As2's p orbital along the axis of Vzz holds 1.47 electrons, and the two across it 1.02 each on average. These counts move charge from anions to cations, so they compare only between sites with like neighbours, and to about 0.03 electron. In our tests such counts followed large changes of a gradient, but not always those of about 10%.", "At Sr1 and Sr2, a coarser mesh of k-points may change the gradient by up to a quarter, or by 0.04 × 10²¹ V/m² where it is small.", "The remaining notes are on the crystal's structure and ground state.", "Another structure of this formula, one built by analogy with a form of Sr₂Sb₃, in space group P2_1/c, lies 54 meV per atom below the crystal."]}, "run_times": {"this_property": ["r²SCAN+rVV10 single point with electric field gradients, 2 runs (20 atoms): 26 s (168 k-points) and 51 s (384 k-points) on 16 vCPUs (Intel Xeon).", "r²SCAN+rVV10 single point (20 atoms, 168 k-points): 21 s on 16 vCPUs (AMD EPYC).", "Together these used 26 vCPU-minutes."]}}